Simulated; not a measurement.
{"film": "amorphous Ga–Zn oxide (Ga:Zn = 2:1)", "defect": "an oxygen vacancy", "method": "Plane-wave PAW DFT in VASP 6.6.1, with the potentials In_d, Ga_d_GW, Zn, O and H, at 450 eV, in a periodic amorphous cell of about 72 metal atoms, made self-consistent at the one k-point (¼, ¼, ¼). Each run begins with a rough one in PBEsol, which in a charged cell gives a BRMIX warning, as it starts from neutral atoms. Every run is a single point at a structure that r²SCAN relaxed in our DFT code, in a cell that a learned potential had quenched. A defect's structure is a minimum from a search about one site. It needn't be the lowest there, nor its charge the stable one. The cell has one defect for about 100 O, and a uniform background cancels any charge. Its O are matched to the perfect film's by the least movement, which also names any vacant site, and a distance from the defect is from the nearest of that site and its H. r²SCAN and LAK are meta-GGAs, and HSE06 is a screened hybrid. A shift is a core electron's binding energy, as XPS sees it, less its element's mean in the perfect cell. An initial-state shift has no hole, and is that of the depth of r²SCAN's 1s level, for the metals too. A shift with the hole comes from the cost in total energy of taking an electron from one atom's O 1s, In 3d, Ga 2p or Zn 2p shell and out of the cell, while the valence electrons relax, without spin, and the atoms and the other core electrons are held. That cost less the 1s level's depth is set against its mean over eight O, or two atoms of that metal, drawn at random from the perfect cell, and the difference is added to the initial-state shift. A defect's cell is aligned with the perfect one on the levels of the half of the atoms that lie furthest from the defect. The atoms described are any hydroxyl's O, the nearest metal to any H on metal and, where electrons are trapped, the nearby metal or pair of metals whose spheres gain most s electrons in r²SCAN. Beside an H, those must also match the metals that hold the electrons in our DFT code. If that leaves no O or no metal, the most changed one is added, which is that within 4 Å whose 1s level the defect moves most, up or down. In, Ga and Zn count as bonded to O within 2.65, 2.35 and 2.5 Å, and to H within 2.45, 2.2 and 2.25, and H to O within 1.3.", "film's_making": "The film is modelled by 8 cubic, periodic and stoichiometric cells of 168 atoms, with no surface and no hydrogen of their own. A learned potential cooled each from a melt, at 10 K/ps from 1,900 to 700 K, at no pressure. r²SCAN relaxed the cells to zero pressure, though a cube keeps a shear stress of about 1 GPa, and aged them: it put a vacancy (neutral, and +2) or a proton at each O, or a hydride beside each metal atom, relaxed, undid that and relaxed again, and kept any form that was over 0.04 eV lower with no O–O or metal–metal bond. A wider search can still find lower ones. A sputtered or ALD film isn't made so, and its structure may differ.", "known_errors": "An initial-state shift can have the wrong sign beside a defect: in our first 450 or so defects, r²SCAN's hole added 0.4 to 1.0 eV at a hydroxyl, and took 0.3 to 1.0 eV from a metal with trapped electrons, 0.2 ± 0.1 from a hydride's metal and 0.1 ± 0.2 from an O beside a vacancy. Beside a charged defect that was alone, with no free carriers, the shifts would be roughly 0.2 eV higher for each positive charge and lower for each negative one, which can be 100% of them, and that isn't added. The few drawn atoms leave the zero of the shifts with a hole unsure by about 0.04 eV, or 8% of a shift of 0.5 eV. In five defects' cells, a cutoff of 600 eV or four k-points moved r²SCAN's shifts by at most 0.01 eV, or 2% of their mean size. Between gases, such shifts were within about 5% of those of PySCF with all electrons, though each metal had only two or three gases. No larger cell was tried, and no second code has repeated a film.", "lab_check": "Against hydroxyls' measured O 1s shifts in eight crystalline hydroxides and oxyhydroxides, r²SCAN's were 14% (0.16 eV) off on average, mostly too small, which passes our bar of 25%. LAK's and HSE06's were 12% off. In amorphous InGaZnO₄, ZnGa₂O₄ and ZnAl₂O₄, seven separations of O 1s from a metal's line, less the same in that metal's own oxide, were 92% (0.23 eV) off in r²SCAN, which misses that bar, though the sources themselves scatter by 0.1 to 0.3 eV. The shifts of metal–metal bonds in GaSe and InSe had the right sign and were 33% too small, but are too few for a test. No shift at a vacancy or a hydride was checked.", "series": "XPS shifts: oxygen vacancies in amorphous Ga–Zn oxide (Ga:Zn = 2:1)", "cell": {"name": "cell 5, site 133", "atoms_with_no_defect": "Ga48 Zn24 O96", "side_Å": 12.79, "film's_density_g/cm³": 5.08}, "charge": "+2", "metals_about_the_vacant_site_in_the_perfect_film": "Ga3", "atoms_within_4_Å_of_the_defect_or_described_below,_by_their_numbers_in_this_cell,_xyz_in_Å": "the vacant site: 0.00 0.00 0.00; Ga 25: -1.64 0.42 1.87; O 159: -0.74 1.99 1.61; O 95: -2.77 -0.50 0.81; O 141: -2.08 -0.76 -1.93; O 82: 2.70 -1.19 0.08; O 79: -0.68 -0.79 2.86; Ga 23: 2.41 -1.13 1.89; Zn 56: -3.16 0.41 -0.85; O 129: 1.17 -2.52 1.82; Zn 68: 0.61 3.20 0.88; O 161: 1.86 0.32 2.86; O 142: -0.81 1.87 -2.84; O 94: 2.46 2.35 0.87; Ga 5: -0.59 -2.59 2.34; Zn 59: 1.86 -3.05 0.06; O 101: -2.71 2.24 -0.78; Ga 16: -1.50 0.26 -3.35; O 111: 3.08 0.81 -1.94; O 80: 0.30 3.66 -0.93; O 126: 0.98 -3.39 -1.57; Zn 62: 1.14 -2.08 -3.15; O 98: 0.27 -0.51 -3.92; Ga 40: -1.34 3.32 -1.73", "about_this_form": ["The film doesn't go back once this defect is undone, so its changes include a lasting rearrangement."], "atoms": [{"line": "O 1s of atom 98", "is": "the most changed O within 4 Å", "neighbours_(and_how_many_O_each_metal_has)": "Zn at 1.95 Å (4 O), Ga at 2.02 Å (4 O), Zn at 2.05 Å (4 O), Zn at 2.12 Å (4 O)", "from_the_defect_Å": 3.97, "in_the_perfect_film": "Ga at 1.81 Å (4 O), Zn at 1.84 Å (4 O), Zn at 1.95 Å (4 O)", "moved_from_there_Å": 1.08, "initial-state_shift_in_r²SCAN_eV": 0.57, "of_which_the_change_from_the_perfect_film_eV": 0.68, "shift_with_the_hole_eV": {"r²SCAN": 0.16, "LAK": 0.15, "HSE06": 0.15}}, {"line": "Zn 2p of atom 62", "is": "the most changed metal within 4 Å", "neighbours": "O at 1.95, 1.97, 2.06 and 2.12 Å; nearest metal Ga at 2.84 Å", "from_the_defect_Å": 3.94, "in_the_perfect_film": "O at 1.84, 1.93, 2.03 and 2.07 Å; nearest metal Ga at 2.75 Å", "moved_from_there_Å": 0.35, "initial-state_shift_in_r²SCAN_eV": 0.68, "of_which_the_change_from_the_perfect_film_eV": 0.5, "shift_with_the_hole_eV": {"r²SCAN": 0.59, "LAK": 0.63, "HSE06": 0.62}}], "other_atoms_within_4_Å": {"columns": "the atom (and its neighbours), its distance from the defect in Å, its initial-state shift in r²SCAN, and the change in that from the perfect film, in eV", "rows": ["Ga 25 (4 O) 2.53 0.30 0.31", "O 159 (Ga2Zn) 2.67 0.19 0.17", "O 95 (Ga2Zn) 2.93 -0.07 0.20", "O 141 (Ga2Zn, was Ga2Zn2) 2.94 -0.31 -0.24", "O 82 (Ga2Zn) 2.95 -0.02 -0.08", "O 79 (Ga3) 3.04 0.36 0.35", "Ga 23 (4 O) 3.27 0.82 0.47", "Zn 56 (4 O) 3.30 -0.30 -0.06", "O 129 (Ga2Zn) 3.32 0.25 0.48", "Zn 68 (4 O) 3.37 -0.27 -0.05", "O 161 (Ga3) 3.43 0.81 0.42", "O 142 (Ga3, was Ga3Zn) 3.50 -0.71 -0.21", "O 94 (Ga2Zn) 3.51 0.39 0.14", "Ga 5 (4 O) 3.54 0.24 0.31", "Zn 59 (4 O) 3.58 0.11 0.28", "O 101 (Ga2Zn) 3.60 -0.49 -0.04", "Ga 16 (4 O) 3.68 -0.07 -0.04", "O 111 (Ga2Zn) 3.73 0.32 0.17", "O 80 (GaZn2) 3.79 -0.88 -0.12", "O 126 (GaZn3) 3.86 0.52 0.18", "Ga 40 (5 O) 3.98 -0.61 -0.12"]}, "initial-state_shifts_in_r²SCAN_of_the_cell's_95_O": {"mean_change_from_the_perfect_film_of_the_14_within_4_Å_eV": 0.15, "greatest_eV": {"here": 1.32, "at_the_same_sites_in_the_perfect_film": 0.9}, "number_over_+0.8_eV": {"here": 3, "at_the_same_sites_in_the_perfect_film": 1}}, "rough_addition_to_the_shifts_beside_the_defect_if_it_were_alone,_with_no_background_or_free_carriers,_as_a_point_charge_in_the_film's_calculated_static_permittivity_eV": 0.5, "mean_seconds_for_one_hole_on_16_vCPUs,_with_the_last_two_starting_from_r²SCAN's_orbitals": {"the start in PBEsol": 245, "r²SCAN": 269, "LAK": 312, "HSE06": 2594}, "run_times": ["r²SCAN ground state, with core levels and field gradients, in VASP, 2 runs (167 to 168 atoms): 333 to 681 s each on 16 vCPUs (AMD EPYC).", "single points with a core hole in r²SCAN, then LAK, then HSE06, in VASP, 2 runs (167 atoms): 2,411 to 4,431 s each on 16 vCPUs (AMD EPYC).", "LAK ground state, with core levels and field gradients, in VASP (167 atoms): 705 s on 16 vCPUs (AMD EPYC).", "HSE06 ground state, with core levels and field gradients, in VASP (167 atoms): 4,011 s on 16 vCPUs (AMD EPYC)."]}